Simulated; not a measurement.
{"formula": "C8H8Cl2CoN2S2", "space_group": "C2/c", "property": "band gap", "method": {"name": "HSE06, without phonons or spin–orbit coupling", "program": "dft", "known_error": "In our tests on 44 magnetic insulators of 3d metals, HSE06 missed the measured gap, mostly an edge of absorption, by 0.7 eV on average, and was usually too wide."}, "notes": ["The least direct gap is taken within one spin.", "HSE06's band edges were sought on its k-mesh, at points where the ground state's bands lie at or near their edges, and where its own levels pointed to a narrower gap. So a place that symmetry doesn't fix is usually taken from those bands, and is only rough.", "Excitations within a partly filled d shell can absorb light far below this gap.", "Coordinates of k are in the reciprocal axes of the conventional cell.", "The remaining notes are on the crystal's structure and ground state.", "r²SCAN+rVV10 can choose the wrong magnetic order, or give one to a crystal that really has none."], "caution": "The crystal's structure or ground state is in some doubt; see the notes after the results.", "structure": {"cell": {"a": 10.34, "b": 15.389, "c": 7.285, "beta": 102.85}, "sites": [["N", "8f", 0.2458, 0.1592, 0.1316], ["H", "4e", 0, 0.3266, 0.25], ["H", "4e", 0, 0.6482, 0.25], ["H", "8f", 0.1572, 0.1892, 0.0828], ["H", "8f", 0.2004, 0.4063, 0.41], ["H", "8f", 0.1906, 0.3122, 0.7577], ["Co", "4e", 0, 0.8744, 0.25], ["C", "4e", 0, 0.3969, 0.25], ["C", "4e", 0, 0.5778, 0.25], ["C", "8f", 0.1123, 0.4417, 0.3409], ["C", "8f", 0.1142, 0.4674, 0.838], ["C", "8f", 0.2369, 0.4206, 0.9246], ["S", "8f", 0.1487, 0.0284, 0.907], ["Cl", "8f", 0.0762, 0.2123, 0.5499]], "relaxed_in": "r²SCAN+rVV10", "starting_structure": "a measured one from the Crystallography Open Database"}, "values": {"band_gap_eV": 2.93, "gap_type": "indirect, but nearly direct", "valence_top_at": "near k = (0.07, 0, −0.29)", "conduction_bottom_at": "zone-boundary point k = (0, 0, 0.5)", "least_direct_gap_eV": 2.95, "least_direct_gap_at": "near k = (0.07, 0, −0.29)"}, "ground_state": {"method": "r²SCAN+rVV10", "program": "dft", "energy_above_hull_meV_per_atom": 228, "band_gap_eV": 1.48, "magnetic_order": "ferromagnetic", "kind_of_order_is_decided_in_this_method": false}, "notes_on_the_results": {"notes": ["At their nearest, the two edges' k-points lie 0.20 Å⁻¹ apart.", "Both edges belong to the minority spin.", "The remaining notes are on the crystal's structure and ground state.", "Its volume ends 5% smaller than in the measured structure from which it began. The calculation leaves out thermal and zero-point expansion.", "The magnetic order is undecided, since the lowest states are too close to rank with confidence.", "The gap depends on the order: in r²SCAN+rVV10 and on the same k-points, another state, with opposed spins and no net moment, has a gap that is 0.05 eV wider."]}, "run_times": {"this_property": ["HSE06 single point with band energies (46 atoms, 12 k-points, bands at 4 k-points, spin-polarised): 94 s on 16 vCPUs (AMD EPYC)."]}}